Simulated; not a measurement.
{"series": "The ions of Zr(PH3)X4, in the gas", "what_changes": "the ligand X", "about": "These values are gathered from the members' own records, and the series may have further members that aren't given here. A pair of members is compared in the methods that have both. The methods disagree on it if two put it in opposite orders, each by more than any stated margin, and it's otherwise too close to tell if one is within that margin. Signs are counted likewise. A percentage is null where the mean size is within the margin. Agreement between methods doesn't show that they're right.", "quantities": [{"quantity": "the vertical ionisation energy, in eV", "methods_and_checks": ["Single points in PySCF, in a triple-zeta basis with diffuse functions (quadruple zeta for CCSD(T)), on ωB97X-D3(BJ) structures, with a shared spin–orbit shift and, unless the value is vertical, zero-point energy. A member may never have been made. The check that follows covers only the members that are marked as within it. On 24 measured vertical ionisation energies of transition metals' compounds (d⁰ and d¹⁰ halides and oxides, metallocenes and two carbonyls), ωB97M-V is off by a mean of 0.22 eV (2.3%), which passes the limit of 5% that was set beforehand, as do its trends."], "members": [{"member": "ZrF4(PH3) (X = F)", "ωB97M-V": 11.64, "PBE0-D3(BJ)": 11.41, "r²SCAN-D4": 11.14, "B2GP-PLYP-D3(BJ)": 11.58, "CCSD(T)": 11.72}, {"member": "ZrCl4(PH3) (X = Cl)", "ωB97M-V": 10.53, "PBE0-D3(BJ)": 10.16, "r²SCAN-D4": 9.92, "B2GP-PLYP-D3(BJ)": 10.4, "CCSD(T)": 10.61}, {"member": "Zr(OMe)4(PH3) (X = OMe, methoxo)", "ωB97M-V": 9.3, "PBE0-D3(BJ)": 8.69, "r²SCAN-D4": 8.24, "B2GP-PLYP-D3(BJ)": 9.07}], "agreement": {"margin": 0.05, "all methods": {"on_each_member's_sign": {"agree": 3, "disagree": 0}, "on_each_pair's_order": {"agree": 3, "disagree": 0}}, "PBE0-D3(BJ) against ωB97M-V": {"on_each_member's_sign": {"agree": 3, "disagree": 0}, "on_each_pair's_order": {"agree": 3, "disagree": 0}, "mean_difference": -0.403, "mean_absolute_difference_as_percent_of_the_mean_size": 3.8, "mean_absolute_difference_in_changes_between_members_as_percent_of_their_mean_size": 16.2}, "r²SCAN-D4 against ωB97M-V": {"on_each_member's_sign": {"agree": 3, "disagree": 0}, "on_each_pair's_order": {"agree": 3, "disagree": 0}, "mean_difference": -0.723, "mean_absolute_difference_as_percent_of_the_mean_size": 6.9, "mean_absolute_difference_in_changes_between_members_as_percent_of_their_mean_size": 23.9}, "B2GP-PLYP-D3(BJ) against ωB97M-V": {"on_each_member's_sign": {"agree": 3, "disagree": 0}, "on_each_pair's_order": {"agree": 3, "disagree": 0}, "mean_difference": -0.14, "mean_absolute_difference_as_percent_of_the_mean_size": 1.3, "mean_absolute_difference_in_changes_between_members_as_percent_of_their_mean_size": 7.3}, "CCSD(T) against ωB97M-V": {"on_each_member's_sign": {"agree": 2, "disagree": 0}, "on_each_pair's_order": {"agree": 1, "disagree": 0}, "mean_difference": 0.08, "mean_absolute_difference_as_percent_of_the_mean_size": 0.7, "mean_absolute_difference_in_changes_between_members_as_percent_of_their_mean_size": 0.0}}}, {"quantity": "the adiabatic ionisation energy, in eV", "methods_and_checks": ["Single points in PySCF, in a triple-zeta basis with diffuse functions (quadruple zeta for CCSD(T)), on ωB97X-D3(BJ) structures, with a shared spin–orbit shift and, unless the value is vertical, zero-point energy. A member may never have been made. Each ion has the lowest form that any start reached. Other isomers weren't searched for, and may lie lower. The check that follows covers only the members that are marked as within it. On 23 measured adiabatic ionisation energies of transition metals' compounds (small oxides, carbonyls, Cp compounds and three monofluorides), ωB97M-V is off by a mean of 0.22 eV (2.9%), which passes the limit of 5% that was set beforehand, as do its trends."], "members": [{"member": "ZrF4(PH3) (X = F)", "note": "ZrF4(PH3)⁺ has 1 stretched or broken Zr–P bond (4.29 Å). Without the long bond, its pieces are ZrF4 (Hirshfeld charge +0.21) and PH3 (Hirshfeld charge +0.79). So this value isn't comparable with an intact ion's.", "ωB97M-V": 9.71, "PBE0-D3(BJ)": 9.59, "r²SCAN-D4": 9.52, "B2GP-PLYP-D3(BJ)": 9.69, "CCSD(T)": 9.76}, {"member": "ZrCl4(PH3) (X = Cl)", "note": "ZrCl4(PH3)⁺ has 1 stretched or broken Zr–P bond (3.91 Å). Without the long bond, its pieces are ZrCl4 (Hirshfeld charge +0.37) and PH3 (Hirshfeld charge +0.63). They share the spin, and are closest at Cl and P (2.67 Å). DFT tends to favour such a sharing of the charge falsely. So this value isn't comparable with an intact ion's.", "ωB97M-V": 9.57, "PBE0-D3(BJ)": 9.42, "r²SCAN-D4": 9.33, "B2GP-PLYP-D3(BJ)": 9.57, "CCSD(T)": 9.65}, {"member": "Zr(OMe)4(PH3) (X = OMe, methoxo)", "note": "Zr(OMe)4(PH3)⁺ has 1 stretched or broken Zr–P bond (4.72 Å), 1 stretched or broken P–H bond (2.24 Å) and 1 new O–H contact at a bonding distance (0.99 Å). Without the long bonds, its pieces are C4H13O4Zr (Hirshfeld charge +0.83) and PH2 (Hirshfeld charge +0.17). So this value isn't comparable with an intact ion's.", "ωB97M-V": 7.61, "PBE0-D3(BJ)": 7.45, "r²SCAN-D4": 7.48, "B2GP-PLYP-D3(BJ)": 7.55}], "agreement": {"margin": 0.05, "all methods": {"on_each_member's_sign": {"agree": 3, "disagree": 0}, "on_each_pair's_order": {"agree": 3, "disagree": 0}}, "PBE0-D3(BJ) against ωB97M-V": {"on_each_member's_sign": {"agree": 3, "disagree": 0}, "on_each_pair's_order": {"agree": 3, "disagree": 0}, "mean_difference": -0.143, "mean_absolute_difference_as_percent_of_the_mean_size": 1.6, "mean_absolute_difference_in_changes_between_members_as_percent_of_their_mean_size": 1.9}, "r²SCAN-D4 against ωB97M-V": {"on_each_member's_sign": {"agree": 3, "disagree": 0}, "on_each_pair's_order": {"agree": 3, "disagree": 0}, "mean_difference": -0.187, "mean_absolute_difference_as_percent_of_the_mean_size": 2.1, "mean_absolute_difference_in_changes_between_members_as_percent_of_their_mean_size": 5.2}, "B2GP-PLYP-D3(BJ) against ωB97M-V": {"on_each_member's_sign": {"agree": 3, "disagree": 0}, "on_each_pair's_order": {"agree": 3, "disagree": 0}, "mean_difference": -0.0267, "mean_absolute_difference_as_percent_of_the_mean_size": 0.3, "mean_absolute_difference_in_changes_between_members_as_percent_of_their_mean_size": 2.9}, "CCSD(T) against ωB97M-V": {"on_each_member's_sign": {"agree": 2, "disagree": 0}, "on_each_pair's_order": {"agree": 1, "disagree": 0}, "mean_difference": 0.065, "mean_absolute_difference_as_percent_of_the_mean_size": 0.7, "mean_absolute_difference_in_changes_between_members_as_percent_of_their_mean_size": 21.4}}}, {"quantity": "the adiabatic electron affinity, in eV", "methods_and_checks": ["Single points in PySCF, in a triple-zeta basis with diffuse functions (quadruple zeta for CCSD(T)), on ωB97X-D3(BJ) structures, with a shared spin–orbit shift and, unless the value is vertical, zero-point energy. A member may never have been made. Each ion has the lowest form that any start reached. Other isomers weren't searched for, and may lie lower. The check that follows covers only the members that are marked as within it. On 36 measured adiabatic electron affinities of transition metals' compounds (mostly oxides and carbonyls, with only two halides), ωB97M-V is off by a mean of 0.20 eV (9.8%), which passes the limit of 12% that was set beforehand, as do its trends."], "members": [{"member": "ZrF4(PH3) (X = F)", "note": "ZrF4(PH3)⁻ has 1 stretched or broken Zr–P bond (4.44 Å). Without the long bond, its pieces are ZrF4 (Hirshfeld charge -0.93) and PH3 (Hirshfeld charge -0.07). So this value isn't comparable with an intact ion's. In PBE0-D3(BJ) and r²SCAN-D4 the first search's form of ZrF4(PH3)⁻ is lower than the one given, by up to 0.14 eV.", "ωB97M-V": 0.35, "PBE0-D3(BJ)": 0.33, "r²SCAN-D4": 0.37, "B2GP-PLYP-D3(BJ)": 0.24, "CCSD(T)": 0.33}, {"member": "ZrCl4(PH3) (X = Cl)", "ωB97M-V": 1.61, "PBE0-D3(BJ)": 1.49, "r²SCAN-D4": 1.44, "B2GP-PLYP-D3(BJ)": 1.41, "CCSD(T)": 1.47}, {"member": "Zr(OMe)4(PH3) (X = OMe, methoxo)", "note": "In ωB97M-V the anion lies above the neutral and a free electron, so it's at best metastable.", "PBE0-D3(BJ)": -0.24, "r²SCAN-D4": -0.1, "B2GP-PLYP-D3(BJ)": -0.46}]}, {"quantity": "the peak of the total cross section for ionisation by electrons, in Å²", "methods_and_checks": ["The binary-encounter-Bethe (BEB) model, on PySCF's Hartree–Fock orbitals with its threshold moved to DFT's ionisation energy, or on G₀W₀'s levels from ωB97X-D3(BJ). Both have core potentials beyond Ne. On 1 measured peak cross section of a transition metal's compound, BEB on Hartree–Fock's levels is off by 0.30 Å² (2.0%), but that is too few to judge."], "members": [{"member": "ZrF4(PH3) (X = F)", "BEB on Hartree–Fock's levels": 10.8, "BEB on G₀W₀'s levels": 12.8}, {"member": "ZrCl4(PH3) (X = Cl)", "BEB on Hartree–Fock's levels": 19.9, "BEB on G₀W₀'s levels": 22.9}, {"member": "Zr(OMe)4(PH3) (X = OMe, methoxo)", "BEB on Hartree–Fock's levels": 25.6, "BEB on G₀W₀'s levels": 30.0}], "agreement": {"BEB on G₀W₀'s levels against BEB on Hartree–Fock's levels": {"on_each_member's_sign": {"agree": 3, "disagree": 0}, "on_each_pair's_order": {"agree": 3, "disagree": 0}, "mean_difference": 3.13, "mean_absolute_difference_as_percent_of_the_mean_size": 16.7, "mean_absolute_difference_in_changes_between_members_as_percent_of_their_mean_size": 16.2}}}, {"quantity": "the mean static electronic polarisability, in Å³", "methods_and_checks": ["ωB97M-V without its VV10 term, in PySCF, with all electrons in x2c-TZVPPall and diffuse functions. The polarisability is the electronic part alone, from the dipole in small static fields. The check that follows covers only the members that are marked as within it. On 16 measured polarisabilities (of hydrides, halides, three metallocenes and OsO4), ωB97M-V is off by a mean of 0.31 Å³ (3.6%), which passes the limit of 6% that was set beforehand, as do its trends."], "members": [{"member": "ZrF4(PH3) (X = F)", "ωB97M-V": 9.52}, {"member": "ZrCl4(PH3) (X = Cl)", "ωB97M-V": 18.9}, {"member": "Zr(OMe)4(PH3) (X = OMe, methoxo)", "ωB97M-V": 21.3}]}]}